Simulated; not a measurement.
{"formula": "Al3O3N", "space_group": "Pnma", "property": "Bader charges", "method": {"name": "r²SCAN, with Bader's analysis of the density", "program": "our DFT code", "known_error": "In our tests on over 100 crystals, our DFT code's and VASP's mean charges of an element differed by 0.01 e in the median, and by about 0.3 e at most, in perchlorates, where our DFT code's match a calculation with all the electrons."}, "notes": ["A Bader charge is not an oxidation state: in a salt it's usually smaller, and in an alloy it also counts how the atoms share the space.", "Our own script averages the atoms' charges, and gives any maximum of the density on a bond between two like atoms of a non-metal or metalloid to those atoms.", "The remaining notes are on the crystal's structure and ground state.", "The gap in r²SCAN is typically 20 to 30% too narrow, by our tests."], "values": {"mean_charges_e": {"Al": 2.56, "O": -1.75, "N": -2.42}, "mean_basin_volumes_Å3": {"Al": 3.4, "O": 12.8, "N": 14.9}}, "structure": {"cell": {"a": 5.66, "b": 5.613, "c": 7.995}, "sites": [["Al", "4a", 0, 0, 0], ["Al", "4c", 0.007, 0.25, 0.3822], ["Al", "4c", 0.2499, 0.25, 0.7429], ["O", "4c", 0.2405, 0.25, 0.9876], ["O", "8d", 0.0017, 0.0134, 0.7539], ["N", "4c", 0.2729, 0.25, 0.5083]], "relaxed_in": "r²SCAN", "starting_structure": "a calculated one from the Alexandria database"}, "ground_state": {"method": "r²SCAN", "program": "our DFT code", "energy_above_hull_meV_per_atom": 54, "magnetic_order": "none"}, "run_times": {"this_property": ["Our DFT code, r²SCAN single point with Bader charges (28 atoms, 150 k-points): 9 s on 16 vCPUs (AMD EPYC)."]}}